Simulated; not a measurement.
{"formula": "SrY2Au2", "space_group": "P4/mbm", "property": "orbital make-up of the electronic states", "method": {"name": "r²SCAN, with Löwdin's projections of the states", "program": "our DFT code", "known_error": "In our tests on 61 crystals, our DFT code and VASP agreed within 0.05 eV on a centre and 1 point on a share nine times in ten, but another choice of orbitals often changes a share by 10 to 60% of itself, and typically moves a centre by 0.1 eV, or by 0.3 for an early metal's d and 0.7 for a metal's p."}, "notes": ["Our DFT code projects the states on free atoms' orbitals, made orthogonal by Löwdin's method, and our own script averages over energy, so counts and shares are approximate.", "A shell's centre is the mean energy of the middle 80% of its filled states, over all its element's atoms, and its marks are the means around their 10% and 90% points. Its count includes its share of the bonds, so a formally empty shell has one too.", "Energies are from the Fermi level, and states are counted down to −12 eV, or −17 for Y 4d. A shell may have gaps between its marks, so its centre is a mean and needn't be a level. Weight in a distant band can pull a mark far out, and the centre too.", "Densities of states are of both spins, and are converged to about 5%, except beside narrow peaks and in dips. Those at the Fermi level are averaged over about 0.1 eV, so beside a steep edge they take in its tail.", "The rest of the states lies in shells that aren't named, such as most elements' outer s, or in no orbital, as between the atoms. Most metals' empty p shells aren't projected on, so their neighbours' counts and shares take in part of that weight.", "The empty d shell of Sr is projected on for the shares, and not for the counts.", "The d shells of Sr and Y are wide enough to take in part of the neighbours' states, so their weight in the filled states and at the Fermi level can be too high.", "These states are calculated without spin–orbit coupling, which would split Au 5d."], "values": {"filled_shells": {"Y 4d": {"electrons_per_atom": 2.1, "centre_eV": -2.03, "lower_mark_eV": -5.3, "upper_mark_eV": -0.2}, "Au 5d": {"electrons_per_atom": 9.6, "centre_eV": -5.01, "lower_mark_eV": -5.5, "upper_mark_eV": -4.4}}, "states_at_the_fermi_level_per_eV_per_atom": 0.93, "mean_states_per_eV_per_atom_in_ranges_from_the_fermi_level": {"−1.5 to 0 eV": 0.59, "−0.3 to 0 eV": 0.79, "0 to 0.3 eV": 1.04, "0 to 1.5 eV": 1.15}, "shares_at_the_fermi_level_percent": {"Y 4d": 57, "Sr 4d": 18, "Au 5d": 3, "the rest": 22}, "states_at_the_fermi_level_per_eV_per_atom_of_its_element": {"Sr 4d": 0.85, "Y 4d": 1.32, "Au 5d": 0.068}}, "structure": {"cell": {"a": 8.345, "c": 3.89}, "sites": [["Sr", "2a", 0, 0, 0], ["Y", "4h", 0.1516, 0.6516, 0.5], ["Au", "4g", 0.3645, 0.8645, 0]], "relaxed_in": "r²SCAN", "starting_structure": "a calculated one from the Alexandria database"}, "ground_state": {"method": "r²SCAN", "program": "our DFT code", "energy_above_hull_meV_per_atom": 123, "magnetic_order": "none"}, "notes_on_the_results": {"notes": ["Within 1.5 eV of the Fermi level the density of states, per eV and atom and averaged over about 0.1 eV, is highest (1.86) at +1.00 eV. Within 1.5 eV of the Fermi level it is lowest (0.28) at −1.20 eV."]}, "run_times": {"this_property": ["Our DFT code, r²SCAN single point with density of states, 2 runs (10 atoms, 225 k-points, 1,088-point k-mesh for the density of states): 35 to 52 s each on 16 vCPUs (Intel Xeon).", "Of these, the runs added for the analysis of the shells (methods run: r²SCAN) used 14 vCPU-minutes.", "Of these, the runs added for the analysis of the Fermi level (methods run: r²SCAN) used 9.3 vCPU-minutes.", "A calculation may also rest on runs that weren't added for it."]}}